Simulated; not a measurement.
{"formula": "Ce4N2Se3", "space_group": "C2/c", "property": "electric field gradients and quadrupole couplings", "method": {"name": "r²SCAN", "program": "dft", "known_error": "In our tests on 74 crystals, none a known magnet or with a U, 83 quadrupole couplings lay typically 10% from the measured ones, but small ones can be far off, and in four salts with nearly degenerate d orbitals Fe's Mössbauer splittings were mostly 1.6 to 3 times too large."}, "notes": ["The gradients are for atoms at rest. Vzz is the tensor's principal value of largest size. A coupling is the size of eQVzz/h, for the isotope's tabulated quadrupole moment Q (Stone, IAEA, INDC(NDS)-0833, 2021). A site's number counts its element's sites in the structure's order.", "Spin–orbit coupling is left out, which can move the gradients at and beside Ce. In our tests it moved some heavy elements' by next to nothing, and Bi's in Bi₂Se₃ by over half.", "The gradients are those of the magnetic state, whose order, uneven filling of the orbitals or slight distortion can give a site a gradient or an asymmetry that the structure's symmetry forbids. Where it makes a site's atoms differ, the largest is given. An NQR line leaves out the hyperfine field of that order, which would split it.", "The remaining notes are on the crystal's structure and ground state.", "r²SCAN leaves the 4f electron of trivalent Ce at the Fermi level, which can make an insulator a metal. A partly filled 4f shell has several states in r²SCAN, and a calculation can end in one that is up to 0.1 eV per atom above the lowest.", "r²SCAN can give a metal moments that are too large, or that the real one lacks, and can choose the wrong order."], "caution": "Some of these results are doubtful; see the notes after them.", "values": {"sites": {"Ce1": {"Vzz_1e21_V_per_m2": null}, "Ce2": {"Vzz_1e21_V_per_m2": null}, "N": {"Vzz_1e21_V_per_m2": 0.56, "asymmetry": 0.89, "Vzz_axis": "at 74° to its shortest bond (to Ce)", "isotope": "14N", "quadrupole_coupling_size_MHz": 0.275, "highest_NQR_line_MHz": 0.268}, "Se1": {"Vzz_1e21_V_per_m2": -2.99, "asymmetry": 0.99}, "Se2": {"Vzz_1e21_V_per_m2": 4.63, "asymmetry": 0.32}}}, "structure": {"cell": {"a": 13.172, "b": 10.21, "c": 6.511, "beta": 90.3}, "sites": [["Ce", "8f", 0.1257, 0.1815, 0.0285], ["Ce", "8f", 0.1648, 0.4239, 0.5757], ["N", "8f", 0.2056, 0.3749, 0.9168], ["Se", "4e", 0, 0.4021, 0.25], ["Se", "8f", 0.117, 0.1313, 0.5385]], "relaxed_in": "r²SCAN", "starting_structure": "a calculated one from the Materials Project"}, "ground_state": {"method": "r²SCAN", "program": "dft", "energy_above_hull_meV_per_atom": 0, "magnetic_order": "ferromagnetic", "kind_of_order_is_decided_in_this_method": false}, "notes_on_the_results": {"notes": ["In 10²¹ V/m², Vzz comes out as +16.7 (asymmetry 0.35) at Ce1 and −19.7 (asymmetry 0.42) at Ce2. That isn't given as a value, since the f shell may be partly filled, and this calculation can't be relied on for which of its orbitals are filled.", "By Löwdin's projections, N's p orbital along the axis of Vzz holds 1.36 electrons, and the two across it 1.36 each on average. These counts move charge from anions to cations, so they compare only between sites with like neighbours, and to about 0.03 electron. In our tests an imbalance of under 0.2 electron followed the gradient poorly.", "At Se1 and Se2, a coarser mesh of k-points may change the gradient by up to a quarter, or by 0.04 × 10²¹ V/m² where it is small.", "Where the asymmetry is near 1, Vzz's sign and axis say little.", "The remaining notes are on the crystal's structure and ground state.", "The magnetic order is undecided, since the lowest states are too close to rank with confidence.", "The ground state's bands, in r²SCAN, touch or overlap only slightly, and that functional can close a real gap."]}, "run_times": {"this_property": ["r²SCAN single point with electric field gradients (18 atoms, 480 k-points, spin-polarised): 24 min on 32 vCPUs (Intel Xeon).", "r²SCAN single point with electric field gradients (18 atoms, 200 k-points, spin-polarised): 7.0 min on 16 vCPUs (AMD EPYC).", "r²SCAN single point (18 atoms, 224 k-points, spin-polarised): 7.7 min on 32 vCPUs (AMD EPYC).", "Together these used 19 vCPU-hours."]}}